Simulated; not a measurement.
{"formula": "AgMgInSe3", "space_group": "Cm", "property": "surface energy and band edges", "of": {"face": "(1 1 0)", "terminations": ["half a plane of Ag, with Se at 0.69 Å and Mg at 1.35 Å beneath it as cut", "half a plane of Ag, with Se at 0.68 Å and In at 1.34 Å beneath it as cut"]}, "method": {"name": "r²SCAN+rVV10 on a slab", "program": "dft"}, "notes": ["The cut leaves half of one plane on each side, and a face that ends in a whole plane can have very different values.", "The cut breaks 4.9 Ag–Se (2.63 to 2.67 Å), 2.5 In–Se (2.64 Å) and 2.5 Mg–Se (2.56 Å) bonds per nm², for the two new faces together.", "The slab's two sides differ, so its energy and stress are their means, and any pair of numbers is in the order of the terminations.", "The slab is bare and stoichiometric. A learned potential (PET-OMat) chose its cut.", "The remaining notes are on the crystal's structure and ground state.", "r²SCAN+rVV10 puts Cu's and Ag's filled d levels too high, so such a compound's gap is typically 0.6 to 1.1 eV too narrow, and can close."], "caution": "Some of these results are doubtful; see the notes after them.", "structure": {"cell": {"a": 14.105, "b": 4.231, "c": 6.042, "beta": 115.62}, "sites": [["Ag", "2a", 0, 0, 0], ["Mg", "2a", 0.3367, 0, 0.3397], ["In", "2a", 0.6652, 0, 0.652], ["Se", "2a", 0.1716, 0, 0.9194], ["Se", "2a", 0.4973, 0, 0.2547], ["Se", "2a", 0.8312, 0, 0.5721]], "relaxed_in": "r²SCAN+rVV10", "starting_structure": "a calculated one, made by putting other elements into a structure from the Materials Project or the Crystallography Open Database and relaxing it with the learned potential PET-OMat", "slab": {"atoms": 72, "thickness_A": 24.1, "surface_cell": {"a": 6.04, "b": 13.4, "gamma": 90.2}}}, "values": {"mean_surface_energy_J_per_m2": null, "ionisation_energy_eV": null, "electron_affinity_eV": null}, "ground_state": {"method": "r²SCAN+rVV10", "program": "dft", "energy_above_hull_meV_per_atom": 26, "magnetic_order": "none"}, "notes_on_the_results": {"notes": ["As cut, the slab has an electric field inside, from a polar cut or from charge that passes between its sides, and it wasn't relaxed. Another termination of this face needn't have one. Such a field tilts a slab's levels, and makes its energy depend on its thickness. So its figures are unreliable, and none is given as a value."], "on_the_method": {"known_error": "None applies, since it gives no value."}}, "run_times": {"this_property": ["The learned potential PET-OMat, first guess at the structure, which DFT may not use (6 atoms): 8 s on 4 vCPUs (Intel Xeon).", "The learned potential PET-OMat, screening and relaxations of candidate slabs, 5 runs (at most 128 atoms): from 30 s (1 face) to 3.2 min (15 faces) on 16 vCPUs, summing to 6.1 min.", "r²SCAN+rVV10 relaxation in a fixed cell, 2 runs (8 k-points, cell with vacuum, 6 steps): 45 s (30 atoms) and 99 s (48 atoms) on 16 vCPUs (AMD EPYC).", "r²SCAN+rVV10 single point, 28 runs: from 13 s (6 atoms, 240 k-points) to 6.6 min (72 atoms, 45 k-points, cell with vacuum) on 16 vCPUs (AMD EPYC), summing to 42 min.", "r²SCAN+rVV10 single point, 4 runs (6 atoms): from 21 s to 25 s (both of those: 196 k-points) on 4 vCPUs (AMD EPYC), summing to 93 s.", "r²SCAN+rVV10 single point with band energies (48 atoms, 15 k-points, bands at 17 k-points, cell with vacuum): 3.0 min on 16 vCPUs (AMD EPYC).", "r²SCAN+rVV10 single point with band energies (6 atoms, 135 k-points, bands at 1 k-point): 16 s on 4 vCPUs (AMD EPYC).", "HSE06 single point with band energies (6 atoms, 135 k-points, bands at 1 k-point): 39 s on 16 vCPUs (AMD EPYC).", "HSE06 single point (30 atoms, 6 k-points, cell with vacuum): 14 min on 16 vCPUs (AMD EPYC).", "Together these used 18 vCPU-hours.", "These runs were for 8 cuts of its faces together."]}}